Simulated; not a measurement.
{"series": "Reduction of M(IV) with 2 × chloride, at a net charge of 0, to M(III), with no proton", "what_changes": "the element M", "about": "These values are gathered from the members' own records, and the series may have further members that aren't given here. A pair of members is compared in the methods that have both. The methods disagree on it if two put it in opposite orders, each by more than any stated margin, and it's otherwise too close to tell if one is within that margin. Signs are counted likewise. A percentage is null where the mean size is within the margin. Agreement between methods doesn't show that they're right.", "quantities": [{"quantity": "standard potential against the hydrogen electrode, in V, with 12 outer waters", "methods_and_checks": ["Single points in def2-TZVPD and SMD water, with any CCSD(T) in a local approximation (DLPNO) and near its basis limit, on B3LYP-D4's structures and vibrations of the lowest forms that a learned potential proposed, at 25 °C. Any CCSD(T) has ωB97M-V's outer waters. All methods share their arrangements, which scatter by about 6 kJ/mol a solute, so small differences between members may be chance. Against 76 potentials that were measured, or follow from measured constants, ωB97M-V's values with 12 outer waters were 0.20 V off on average (34% of their mean size), with a mean error of +0.12. The other methods' average misses were: PBE0-D3(BJ) 0.19, r²SCAN-D4 0.31, CCSD(T) 0.08 (on 12). Between like-charged cases that differ only in the ion or the ligand, the 104 changes were off by 35% of their measured mean size, and 96% of the 83 of 0.2 V or more had the right sign. Within one oxidation state, the 46 changes were off by 14% of their measured mean size, and 100% of the 35 of 0.2 V or more had the right sign. The check of ωB97M-V, whose marks were 0.3 V, 50% and 85%, was passed."], "members": [{"member": "Ti", "note": "[TiOCl₂(H₂O)₃] + e⁻ ⇌ [TiCl₂(OH)₂(H₂O)₂]⁻. Its record lists a doubt.", "ωB97M-V": -0.29, "PBE0-D3(BJ)": -0.36, "r²SCAN-D4": -0.8}, {"member": "V", "note": "[VOCl₂(H₂O)₃] + e⁻ ⇌ [VCl₂(OH)₂(H₂O)₂]⁻.", "ωB97M-V": 0.32, "PBE0-D3(BJ)": 0.29, "r²SCAN-D4": -0.11}, {"member": "Mo", "note": "[MoOCl₂(H₂O)₃] + e⁻ ⇌ [MoCl₂(OH)₂(H₂O)₂]⁻.", "ωB97M-V": -0.33, "PBE0-D3(BJ)": -0.15, "r²SCAN-D4": -0.24}], "agreement": {"margin": 0.05, "all methods": {"on_each_member's_sign": {"agree": 2, "disagree": 1}, "on_each_pair's_order": {"agree": 2, "disagree": 0, "too_close_to_tell": 1}}, "PBE0-D3(BJ) against ωB97M-V": {"on_each_member's_sign": {"agree": 3, "disagree": 0}, "on_each_pair's_order": {"agree": 2, "disagree": 0, "too_close_to_tell": 1}, "mean_difference": 0.0267, "mean_absolute_difference_as_percent_of_the_mean_size": 29.8, "mean_absolute_difference_in_changes_between_members_as_percent_of_their_mean_size": 38.5}, "r²SCAN-D4 against ωB97M-V": {"on_each_member's_sign": {"agree": 2, "disagree": 1}, "on_each_pair's_order": {"agree": 2, "disagree": 0, "too_close_to_tell": 1}, "mean_difference": -0.283, "mean_absolute_difference_as_percent_of_the_mean_size": 109.6, "mean_absolute_difference_in_changes_between_members_as_percent_of_their_mean_size": 92.3}}}, {"quantity": "standard potential against the hydrogen electrode, in V, with no outer waters", "methods_and_checks": ["Single points in def2-TZVPD and SMD water, with any CCSD(T) in a local approximation (DLPNO) and near its basis limit, on B3LYP-D4's structures and vibrations of the lowest forms that a learned potential proposed, at 25 °C. Each species' form was chosen by ωB97M-V, allowing for outer waters, and so needn't be its lowest without them, or in another method. Against 76 potentials that were measured, or follow from measured constants, ωB97M-V's values with no outer waters were 0.47 V off on average (83% of their mean size), with a mean error of +0.43. The other methods' average misses were: PBE0-D3(BJ) 0.36, r²SCAN-D4 0.27, LC-ωPBE-D3(BJ) 0.44, CCSD(T) 0.29 (on 12). Between like-charged cases that differ only in the ion or the ligand, the 104 changes were off by 29% of their measured mean size, and 99% of the 83 of 0.2 V or more had the right sign. Within one oxidation state, the 46 changes were off by 18% of their measured mean size, and 100% of the 35 of 0.2 V or more had the right sign. The check of ωB97M-V, whose marks were 0.3 V, 50% and 85%, was missed."], "members": [{"member": "Ti", "note": "[TiOCl₂(H₂O)₃] + e⁻ ⇌ [TiCl₂(OH)₂(H₂O)₂]⁻. Its record lists a doubt.", "ωB97M-V": -0.13, "PBE0-D3(BJ)": -0.44, "r²SCAN-D4": -0.82, "LC-ωPBE-D3(BJ)": -0.27}, {"member": "V", "note": "[VOCl₂(H₂O)₃] + e⁻ ⇌ [VCl₂(OH)₂(H₂O)₂]⁻.", "ωB97M-V": 0.23, "PBE0-D3(BJ)": -0.04, "r²SCAN-D4": -0.38, "LC-ωPBE-D3(BJ)": 0.02}, {"member": "Mo", "note": "[MoOCl₂(H₂O)₃] + e⁻ ⇌ [MoCl₂(OH)₂(H₂O)₂]⁻.", "ωB97M-V": -0.34, "PBE0-D3(BJ)": -0.41, "r²SCAN-D4": -0.45, "LC-ωPBE-D3(BJ)": -0.28}], "agreement": {"margin": 0.05, "all methods": {"on_each_member's_sign": {"agree": 2, "disagree": 1}, "on_each_pair's_order": {"agree": 2, "disagree": 1}}, "PBE0-D3(BJ) against ωB97M-V": {"on_each_member's_sign": {"agree": 2, "disagree": 0, "too_close_to_tell": 1}, "on_each_pair's_order": {"agree": 2, "disagree": 0, "too_close_to_tell": 1}, "mean_difference": -0.217, "mean_absolute_difference_as_percent_of_the_mean_size": 92.9, "mean_absolute_difference_in_changes_between_members_as_percent_of_their_mean_size": 42.1}, "r²SCAN-D4 against ωB97M-V": {"on_each_member's_sign": {"agree": 2, "disagree": 1}, "on_each_pair's_order": {"agree": 2, "disagree": 1}, "mean_difference": -0.47, "mean_absolute_difference_as_percent_of_the_mean_size": 201.4, "mean_absolute_difference_in_changes_between_members_as_percent_of_their_mean_size": 101.8}, "LC-ωPBE-D3(BJ) against ωB97M-V": {"on_each_member's_sign": {"agree": 2, "disagree": 0, "too_close_to_tell": 1}, "on_each_pair's_order": {"agree": 2, "disagree": 0, "too_close_to_tell": 1}, "mean_difference": -0.0967, "mean_absolute_difference_as_percent_of_the_mean_size": 58.6, "mean_absolute_difference_in_changes_between_members_as_percent_of_their_mean_size": 47.4}}}]}